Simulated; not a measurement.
{"material": "amorphous Si₇₆Y₁₃Ti₆La₅ oxide", "family": "silicate, aluminate and oxynitride glasses", "design": {"Al": 0, "Mg": 0, "Sr": 0, "La": 5, "Y": 13, "Sc": 0, "Ta": 0, "Ti": 6, "nitrogen": 0}, "nominal_atomic_percent": {"Si": 26.12, "Y": 4.47, "Ti": 2.06, "La": 1.72, "O": 65.64}, "method": "A learned potential (a NEP fitted to r²SCAN) cooled 16 melts of about 400 atoms from 3962 K at 7 K/ps in LAMMPS. Anions were kept from pairing in the melts, and any percentage of N in the name is of the anions. The densities and neighbours are the potential's, at 300 K, over the 16 that stayed amorphous. The mean coordination counts the anions around a cation, which lie within 3.2 Å of La, 2.1 Å of Si, 2.55 Å of Ti and 3 Å of Y. The neighbours are counted in the same way. The rest are means over small cells, which the potential quenched faster. r²SCAN in the DFT code relaxed the atoms without spin, in a cell whose volume the potential had set, and HSE06 was run on the result. A gap lies between a cell's highest filled and lowest empty levels at Γ, so tail and defect states count. The formation energy is from the elements' crystals and O₂ and N₂ molecules, with no correction. The quench is many orders of magnitude faster than any real melt's, and the glass has no hydrogen or pores, so a deposited film may be denser or lighter. This composition may crystallise or unmix when it is really melted.", "check_against_measurements": {"summary": "This method's density was compared with 56 measurements on bulk silicate, aluminate and oxynitride glasses, of which 23 were new after the potential's last refit. It was 4% low on average and 11% low at worst, in the only glass with Ta, and a change between two glasses was off by 3.7% (root mean square). Only one glass had Ti, and every one with nitrogen also had Mg, Sr, Sc, Y or La. The number density is the same quantity over the known mean mass, so it has the same errors. No deposited film was compared, and nor was any gap, formation energy or coordination number.", "properties": {"density": {"bar": "met", "least_change_taken_as_resolved": "8%"}, "number density": {"bar": "met", "least_change_taken_as_resolved": "8%"}}}, "density_g_per_cm3": {"mean": 2.768, "standard_error": 0.012}, "atoms_per_nm3": {"mean": 66.191, "standard_error": 0.302}, "mean_coordination": {"mean": 4.429, "standard_error": 0.01}, "formation_energy_ev_per_atom": {"mean": -3.079, "standard_error": 0.008}, "r2scan_gap_ev": {"mean": 3.881, "standard_error": 0.186}, "hse06_gap_ev": {"mean": 5.222, "standard_error": 0.193}, "each_glass_density_g_per_cm3": [2.788, 2.845, 2.799, 2.777, 2.846, 2.761, 2.756, 2.678, 2.711, 2.8, 2.697, 2.742, 2.757, 2.828, 2.743, 2.762], "neighbours": {"La": {"O": {"number": 6.464, "distance_angstrom": 2.558}}, "Si": {"O": {"number": 4.001, "distance_angstrom": 1.628}}, "Ti": {"O": {"number": 4.492, "distance_angstrom": 1.888}}, "Y": {"O": {"number": 6.112, "distance_angstrom": 2.355}}}, "small_cells": {"asked": 6, "relaxed": 6, "with_hse06": 6, "whose_relaxation_ended_early": 0, "with_crystalline_order": 0}, "run_times": ["a learned potential's quench at 7 K/ps in LAMMPS, 4 melts to a run, 4 runs (399 to 401 atoms): 3,864 to 3,896 s each on 4 vCPUs (AMD EPYC).", "a learned potential's quench of 6 small cells in LAMMPS (79 atoms): 203 s on 4 vCPUs (AMD EPYC).", "r²SCAN relaxation, 6 runs (79 to 81 atoms): 48 to 97 s each on 16 vCPUs (AMD EPYC).", "r²SCAN single point, 6 runs (79 to 81 atoms): 7 to 12 s each on 16 vCPUs (AMD EPYC).", "HSE06 single point, 6 runs (79 to 81 atoms): 14 to 25 s each on 16 vCPUs (AMD EPYC)."]}